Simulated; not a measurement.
{"formula": "Zr2RuSi2", "space_group": "C2/m", "property": "Mössbauer parameters", "of": {"nucleus": "99Ru"}, "method": {"name": "r²SCAN", "program": "dft", "known_error": "In our tests its isomer shifts missed 11 measured ones by 0.06 mm/s on average, of a range of 1.9."}, "notes": ["The parameters are for atoms at rest. Velocities are for the γ ray of 89.4 keV. The coupling is eQVzz, for the excited level's tabulated quadrupole moment Q of +231 mb (Stone, IAEA, INDC(NDS)-0833, 2021).", "The isomer shift is against Ru metal, from the density at the nucleus by a straight line that is fitted to the measured shifts of 11 sites. Four of those are complex ions, which we calculated in salts of our own choice. We haven't compared this nucleus's calculated couplings with measured ones."], "structure": {"cell": {"a": 10.059, "b": 4.011, "c": 9.551, "beta": 118.36}, "sites": [["Zr", "4i", 0.0049, 0, 0.1787], ["Zr", "4i", 0.1849, 0, 0.5997], ["Ru", "4i", 0.2763, 0, 0.1265], ["Si", "4i", 0.3585, 0, 0.9282], ["Si", "4i", 0.4845, 0, 0.6215]], "relaxed_in": "r²SCAN", "starting_structure": "a calculated one from the Alexandria database"}, "values": {"sites": {"Ru": {"isomer_shift_mm_per_s": -0.2, "quadrupole_coupling_mm_per_s": 0.34, "Vzz_1e21_V_per_m2": 4.41, "asymmetry": 0.03, "Vzz_axis": "at 85° to its shortest bond (to Si)"}}}, "ground_state": {"method": "r²SCAN", "program": "dft", "energy_above_hull_meV_per_atom": 19, "magnetic_order": "none"}, "notes_on_the_results": {"notes": ["By Löwdin's projections, Ru's d orbitals hold 7.50 electrons, and dxy + dx²−y² − (dxz + dyz)/2 − dz² is +0.09, with z along the axis of Vzz. These counts move charge from anions to cations, so they compare only between sites with like neighbours, and to about 0.03 electron. A positive imbalance makes Vzz more positive, but uneven p orbitals, which aren't counted, often outweigh it."]}, "run_times": {"this_property": ["r²SCAN single point with electric field gradients, 2 runs (10 atoms): 16 s (1,323 k-points) and 26 s (2,400 k-points) on 16 vCPUs (AMD EPYC).", "r²SCAN single point (10 atoms, 540 k-points): 8 s on 16 vCPUs (AMD EPYC).", "Together these used 13 vCPU-minutes."]}}